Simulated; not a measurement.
{"formula": "Hf4Mo2Ga3C3", "space_group": "C2/c", "property": "relaxed structure and formation energy", "method": {"name": "r²SCAN", "program": "dft", "known_error": "On alloys and other crystals with few anions or none in our tests, it missed measured formation enthalpies by 0.05 eV per atom and volumes by 1.5% on average. Its competing phases and elements may have used any of our builds. Put on one zero, their energies agreed within 0.13 meV per atom in nine of ten, but about one magnetic run in fifty ended in another state."}, "notes": ["A learned potential took the relaxation's first steps, and DFT finished it. No distortion of lower symmetry was looked for, except any that an order of spins or orbitals brings, so the crystal may be unstable against one.", "The values with spin–orbit coupling rest on a further run, with no atom moved. All the others leave it out.", "The hull is built from a list of measured and predicted phases of these elements, in the same method. Most of those were relaxed by a learned potential and then loosely by DFT, which in a few left the potential's cell as it was.", "In our tests the cohesive energies of 22 transition metals missed by 0.4 eV per atom on average, and a compound carries its elements' errors in proportion.", "The states at the Fermi level are averaged over about 0.1 eV.", "A label such as Hf1 counts that element's sites, in the structure's order.", "Our list of phases has no other structure of this formula, so none was compared."], "structure": {"cell": {"a": 9.552, "b": 5.53, "c": 13.885, "beta": 103.25}, "sites": [["Hf", "8f", 0.1151, 0.0809, 0.0962], ["Hf", "8f", 0.2169, 0.0853, 0.4038], ["Mo", "8f", 0.0595, 0.4144, 0.9191], ["Ga", "4e", 0, 0.8681, 0.25], ["Ga", "8f", 0.1431, 0.442, 0.2492], ["C", "4c", 0.25, 0.25, 0], ["C", "8f", 0.0832, 0.2502, 0.5]], "relaxed_in": "r²SCAN", "before_relaxation": {"source": "a calculated one from the Open Quantum Materials Database", "space_group": "C2/c", "cell": {"a": 9.561, "b": 5.543, "c": 14.019, "beta": 103.16}, "sites": [["Hf", "8f", 0.115, 0.0804, 0.0953], ["Hf", "8f", 0.2171, 0.0849, 0.4047], ["Mo", "8f", 0.0591, 0.4149, 0.919], ["Ga", "4e", 0, 0.8696, 0.25], ["Ga", "8f", 0.1451, 0.4371, 0.249], ["C", "4c", 0.25, 0.25, 0], ["C", "8f", 0.0832, 0.2502, 0.5]]}}, "values": {"formation_energy_eV_per_atom": -0.672, "energy_above_hull_meV_per_atom": 50, "cohesive_energy_eV_per_atom": 6.34, "band_gap_eV": 0.0, "states_at_fermi_level_per_eV_per_atom": 0.27, "unenhanced_sommerfeld_coefficient_mJ_per_K2_per_mol_of_atoms": 0.65, "density_g_per_cm3": 10.71, "volume_Å3_per_atom": 14.87, "magnetic_order": "none", "formation_energy_with_spin_orbit_eV_per_atom": -0.674, "band_gap_with_spin_orbit_eV": 0.0, "states_at_fermi_level_with_spin_orbit_per_eV_per_atom": 0.28, "dimensions_of_bonding": 3, "is_polar": false, "nearest_neighbours_Å": {"Mo–C": 2.11, "Hf–C": 2.24, "Ga–Ga": 2.73}, "neighbours": {"Hf1 and Hf2": "3 C at 2.24 to 2.26 Å, 3 Ga at 2.87 to 2.88 Å, 4 Mo at 3.02 to 3.23 Å and 5 Hf at 3.17 to 3.22 Å", "Mo": "3 C (1 at 2.11 and 2 at 2.15 Å), 3 Ga (1 at 2.77, 1 at 2.78 and 1 at 2.79 Å), 1 Mo at 2.90 Å and 8 Hf at 3.02 to 3.23 Å", "Ga1 and Ga2": "2 Ga at 2.73 to 2.74 Å, 2 Mo at 2.77 to 2.79 Å and 4 Hf at 2.87 to 2.88 Å", "C1": "2 Mo at 2.11 Å and 4 Hf at 2.26 Å [CMo₂Hf₄ octahedron]", "C2": "2 Mo at 2.15 Å and 4 Hf (1 at 2.24, 1 at 2.25 and 2 at 2.26 Å) [CMo₂Hf₄ octahedron, angles 85 to 94°]"}, "lowest_mixture_of_other_formulas": [{"formula": "HfC", "space_group": "Fm-3m", "share_of_atoms": 0.5, "formation_energy_eV_per_atom": -1.086, "structure_is_from": "the Materials Project"}, {"formula": "Hf2Mo3Ga4", "space_group": "Pnma", "share_of_atoms": 0.375, "formation_energy_eV_per_atom": -0.417, "structure_is_by_analogy": true}, {"formula": "MoGa2", "space_group": "Cmcm", "share_of_atoms": 0.125, "formation_energy_eV_per_atom": -0.184, "structure_is_from": "Alexandria"}], "energy_above_that_mixture_meV_per_atom": 50}, "notes_on_the_results": {"notes": ["Through its 3 C, each Hf shares edges with 2 Hf and 1 Mo, and corners with 5 Hf (Hf–C–Hf 90 to 180°) and 4 Mo. Through its 3 C, Mo shares edges with 2 Hf and 1 Mo, and corners with 8 Hf and 1 Mo (Mo–C–Mo 180°). That count leaves out Ga.", "The formation energy is relative to hcp Hf, bcc Mo, α-Ga and graphite.", "No lower state came from starting with parallel or opposed spins."]}, "run_times": {"relaxation_and_ground_state": ["The learned potential PET-MAD, first guess at the structure, which DFT may not use (24 atoms): 12 s on 4 vCPUs (AMD EPYC).", "r²SCAN single point, 12 runs: from 9 s (24 atoms, 120 k-points, light settings) to 80 s (48 atoms, 60 k-points, spin-polarised, light settings) on 16 vCPUs, summing to 4.8 min.", "r²SCAN relaxation (24 atoms, 120 k-points, 6 steps): 2.0 min on 16 vCPUs (Intel Xeon).", "r²SCAN single point with band energies (24 atoms, 144 k-points, bands at 164 k-points): 52 s on 16 vCPUs (Intel Xeon).", "r²SCAN single point with density of states (24 atoms, 54 k-points, 432-point k-mesh for the density of states): 16 s on 16 vCPUs (AMD EPYC).", "r²SCAN+SOC single point with density of states (24 atoms, 54 k-points, 432-point k-mesh for the density of states): 2.0 min on 16 vCPUs (Intel Xeon).", "Together these used 2.7 vCPU-hours."]}}